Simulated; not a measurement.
{"series": "Exchange of hydroxide, oxide or water for C₆H₆O₂, to give Hf(IV) with 2 × catecholate, at a net charge of q", "what_changes": "the net charge q, by protons", "about": "These values are gathered from the members' own records, and the series may have further members that aren't given here. A pair of members is compared in the methods that have both. The methods disagree on it if two put it in opposite orders, each by more than any stated margin, and it's otherwise too close to tell if one is within that margin. Signs are counted likewise. A percentage is null where the mean size is within the margin. Agreement between methods doesn't show that they're right.", "quantities": [{"quantity": "log₁₀ K of exchange, with 12 outer waters", "methods_and_checks": ["Single points in def2-TZVPD and SMD water, with any CCSD(T) in a local approximation (DLPNO) and near its basis limit, on B3LYP-D4's structures and vibrations of the lowest forms that a learned potential proposed, at 25 °C. Any CCSD(T) has ωB97M-V's outer waters. All methods share their arrangements, which scatter by about 6 kJ/mol a solute, so small differences between members may be chance. We found too few measured constants of this sort to check it. As a rough guide, this is the check of our binding constants. Against 553 binding constants that were measured, or follow from measured constants, ωB97M-V's values with 12 outer waters were 2.5 powers of ten off on average (50% of their mean size), with a mean error of +1.8."], "members": [{"member": "q = 0", "note": "[Hf(C₆H₄O₂)(OH)₂(H₂O)₂] + C₆H₆O₂ ⇌ [Hf(C₆H₄O₂)₂(H₂O)₃] + H₂O.", "ωB97M-V": 6.9, "PBE0-D3(BJ)": 6.2, "r²SCAN-D4": 6.7}, {"member": "q = −2", "note": "[Hf(C₆H₄O₂)(OH)₄]²⁻ + C₆H₆O₂ ⇌ [Hf(C₆H₄O₂)₂(OH)₂]²⁻ + 2 H₂O.", "ωB97M-V": 7.1, "PBE0-D3(BJ)": 9.2, "r²SCAN-D4": 7.5}], "agreement": {"margin": 0.5, "all methods": {"on_each_member's_sign": {"agree": 2, "disagree": 0}, "on_each_pair's_order": {"agree": 0, "disagree": 0, "too_close_to_tell": 1}}, "PBE0-D3(BJ) against ωB97M-V": {"on_each_member's_sign": {"agree": 2, "disagree": 0}, "on_each_pair's_order": {"agree": 0, "disagree": 0, "too_close_to_tell": 1}, "mean_difference": 0.7, "mean_absolute_difference_as_percent_of_the_mean_size": 20.0, "mean_absolute_difference_in_changes_between_members_as_percent_of_their_mean_size": null}, "r²SCAN-D4 against ωB97M-V": {"on_each_member's_sign": {"agree": 2, "disagree": 0}, "on_each_pair's_order": {"agree": 0, "disagree": 0, "too_close_to_tell": 1}, "mean_difference": 0.1, "mean_absolute_difference_as_percent_of_the_mean_size": 4.3, "mean_absolute_difference_in_changes_between_members_as_percent_of_their_mean_size": null}}}, {"quantity": "log₁₀ K of exchange, with no outer waters", "methods_and_checks": ["Single points in def2-TZVPD and SMD water, with any CCSD(T) in a local approximation (DLPNO) and near its basis limit, on B3LYP-D4's structures and vibrations of the lowest forms that a learned potential proposed, at 25 °C. Each species' form was chosen by ωB97M-V, allowing for outer waters, and so needn't be its lowest without them, or in another method. We found too few measured constants of this sort to check it. As a rough guide, this is the check of our binding constants. Against 553 binding constants that were measured, or follow from measured constants, ωB97M-V's values with no outer waters were 9.3 powers of ten off on average (185% of their mean size), with a mean error of +9.3."], "members": [{"member": "q = 0", "note": "[Hf(C₆H₄O₂)(OH)₂(H₂O)₂] + C₆H₆O₂ ⇌ [Hf(C₆H₄O₂)₂(H₂O)₃] + H₂O.", "ωB97M-V": 2.7, "PBE0-D3(BJ)": 2.0, "r²SCAN-D4": 3.1, "LC-ωPBE-D3(BJ)": 2.1}, {"member": "q = −2", "note": "[Hf(C₆H₄O₂)(OH)₄]²⁻ + C₆H₆O₂ ⇌ [Hf(C₆H₄O₂)₂(OH)₂]²⁻ + 2 H₂O.", "ωB97M-V": 9.4, "PBE0-D3(BJ)": 10.3, "r²SCAN-D4": 10.1, "LC-ωPBE-D3(BJ)": 9.8}], "agreement": {"margin": 0.5, "all methods": {"on_each_member's_sign": {"agree": 2, "disagree": 0}, "on_each_pair's_order": {"agree": 1, "disagree": 0}}, "PBE0-D3(BJ) against ωB97M-V": {"on_each_member's_sign": {"agree": 2, "disagree": 0}, "on_each_pair's_order": {"agree": 1, "disagree": 0}, "mean_difference": 0.1, "mean_absolute_difference_as_percent_of_the_mean_size": 13.2, "mean_absolute_difference_in_changes_between_members_as_percent_of_their_mean_size": 23.9}, "r²SCAN-D4 against ωB97M-V": {"on_each_member's_sign": {"agree": 2, "disagree": 0}, "on_each_pair's_order": {"agree": 1, "disagree": 0}, "mean_difference": 0.55, "mean_absolute_difference_as_percent_of_the_mean_size": 9.1, "mean_absolute_difference_in_changes_between_members_as_percent_of_their_mean_size": 4.5}, "LC-ωPBE-D3(BJ) against ωB97M-V": {"on_each_member's_sign": {"agree": 2, "disagree": 0}, "on_each_pair's_order": {"agree": 1, "disagree": 0}, "mean_difference": -0.1, "mean_absolute_difference_as_percent_of_the_mean_size": 8.3, "mean_absolute_difference_in_changes_between_members_as_percent_of_their_mean_size": 14.9}}}, {"quantity": "the product's shortest bond from the centre to that ligand, in Å", "methods_and_checks": ["B3LYP-D4 in C-PCM water, with no outer waters. Each species' form was chosen by ωB97M-V, allowing for outer waters, and so needn't be its lowest without them, or in another method."], "members": [{"member": "q = 0", "note": "In [Hf(C₆H₄O₂)₂(H₂O)₃].", "B3LYP-D4": 2.058}, {"member": "q = −2", "note": "In [Hf(C₆H₄O₂)₂(OH)₂]²⁻.", "B3LYP-D4": 2.137}]}]}